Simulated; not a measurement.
{"formula": "Sb2S3", "space_group": "C2/m", "property": "point defect", "of": {"defect": "F on S's site", "site": ["S", "4i", 0.4301, 0, 0.1468]}, "method": {"name": "DD-RSH-CAM supercell at one k-point, with the atoms held where r²SCAN+rVV10 left them after a search in PBEsol, and corrected for its size", "program": "VASP 6.6.1, with our DFT code for the band gap and the permittivities, and pydefect 0.10.1 for the correction", "known_error": "Seventeen donors' levels were 0.19 eV from measured ones on average, but the six deeper than 0.1 eV were 0.4 off and the worst 1.7."}, "notes": ["Only the nearest neighbours are listed, so longer bonds may be left out.", "The remaining notes are on the crystal's structure and ground state.", "The gap in r²SCAN+rVV10 is typically 20 to 30% too narrow, by our tests."], "caution": "Some of these results are doubtful; see the notes after them.", "structure": {"cell": {"a": 14.374, "b": 3.793, "c": 9.482, "beta": 97.82}, "sites": [["Sb", "4i", 0.0068, 0, 0.2928], ["Sb", "4i", 0.2461, 0, 0.6832], ["S", "4i", 0.1509, 0, 0.1715], ["S", "4i", 0.3533, 0, 0.5034], ["S", "4i", 0.4301, 0, 0.1468]], "relaxed_in": "r²SCAN+rVV10", "starting_structure": "a guess, made by putting other elements into another crystal's structure, and relaxing or resizing it with learned potentials"}, "values": {"host_band_gap_eV": 1.84, "stable_charges": [1, -1], "transition_levels": [{"charges": "+1/-1", "above_valence_band_eV": 1.45, "below_conduction_band_eV": 0.39}]}, "ground_state": {"method": "r²SCAN+rVV10", "program": "our DFT code", "energy_above_hull_meV_per_atom": 41, "magnetic_order": "none"}, "notes_on_the_results": {"notes": ["Charges from +1 to −1 were calculated, in a supercell of 50 atoms whose images lie 9.5 Å apart. There, at one mean-value k-point, away from Γ, VASP relaxed twelve defect structures with PBEsol, and then, with r²SCAN+rVV10, the best at each charge that the defect held. A relaxation stops, often at its first step in the second functional, once it is predicted to gain under 4 meV more in the first or 8 meV in the second, and that gain is counted. One that runs out of steps may have up to 50 meV left. The size correction (after Kumagai and Oba) uses a static permittivity of 7 to 92 by axis. Of three sites it is on the one that is lowest at a charge of +1, by 0.17 and 0.21 eV in PBEsol. Its other charges were started only there, and on another site its levels may differ.", "VASP then ran DD-RSH-CAM on three of the defect's structures and on the perfect cell, with the atoms held. Those are the states that were stable in r²SCAN or might become so, and the hybrid hasn't tested any other charge. The valence-band top is the perfect cell's highest level, moved by r²SCAN's step from its k-point to the true top, and the gap of 1.8 eV is DD-RSH-CAM's by our DFT code. These values leave out spin–orbit coupling, which narrows the ground state's gap by 0.04 eV. DD-RSH-CAM's share of exact exchange falls from 100% at short range to 11% at long range, which is the inverse of the crystal's electronic permittivity, and is half way between at 0.4 Å.", "As the Fermi level rises through the gap, the defect's charge goes from +1 to −1. (+1/−1) lies 1.45 eV above the valence-band top and 0.39 eV below the conduction-band bottom. It takes more than one electron at once (negative U), and there the charge 0 lies 0.11 eV higher.", "Counting from the valence-band top, the study from r²SCAN+rVV10's energies, in HSE06's gap of 1.8 eV, has (+1/−1) at 1.35 eV. That puts (+1/−1) 0.41 eV below HSE06's conduction-band bottom.", "At a charge of +1, it has 1 Sb at 1.99 Å, where S had 2 Sb at 2.51 Å (of which 1 Sb is now 2.99 Å away), and lies 0.7 Å off the site. At a charge of −1, it has 1 Sb at 1.97 Å, where S had 2 Sb at 2.51 Å (of which 1 Sb is now 3.42 Å away), and lies 0.8 Å off the site.", "At a charge of 0, DD-RSH-CAM leaves a force of 1.0 eV/Å, net of any in the perfect cell, on an atom of a localised state that misses being stable by 0.11 eV, so that state might gain up to some tenths of an eV by relaxing.", "The remaining notes are on the crystal's structure and ground state.", "Started from a learned potential's guess instead, DFT relaxes the crystal into another form, with space group C2/m and 24.91 Å³ per atom, which is 13 meV per atom lower.", "The crystal lies 41 meV per atom above another structure of this formula, one from the Materials Project in space group Pnma."]}, "run_times": {"this_property": ["Our DFT code, r²SCAN DFPT permittivity and Born charges with their ground state (10 atoms, 108 k-points, further k-points of its own for the field's response): 33 s on 16 vCPUs (AMD EPYC).", "Our DFT code, RPA@r²SCAN dielectric matrix at one q-point with its ground state (10 atoms, 3 k-points, 1,068 empty bands, 150 eV screening cutoff): 24 s on 16 vCPUs (AMD EPYC).", "Our DFT code, DD-RSH-CAM single point (10 atoms, 60 k-points): 69 s on 16 vCPUs (AMD EPYC).", "Our DFT code, DD-RSH-CAM's screened stand-in single point with band energies (10 atoms, 60 k-points, bands at 6 k-points): 2.9 min on 16 vCPUs (AMD EPYC).", "Our DFT code, r²SCAN single point, 2 runs (10 atoms): 8 s (40 k-points) and 14 s (144 k-points) on 4 vCPUs (AMD EPYC).", "Our DFT code, r²SCAN single point with band energies (10 atoms, 40 k-points, bands at 98 k-points): 8 s on 16 vCPUs (AMD EPYC).", "Our DFT code, r²SCAN single point with band energies, 4 runs (10 atoms): from 8 s (40 k-points, bands at 10 k-points) to 21 s (80 k-points, bands at 4 k-points) on 4 vCPUs (AMD EPYC), summing to 55 s.", "Our DFT code, HSE06 single point with band energies (10 atoms, 60 k-points, bands at 6 k-points): 2.8 min on 16 vCPUs (AMD EPYC).", "Our DFT code, r²SCAN DFPT Γ-point phonons, permittivity and Born charges with their ground state (10 atoms, 108 k-points, further k-points of its own for the field's response): 50 s on 16 vCPUs (AMD EPYC).", "Our DFT code, r²SCAN DFPT Γ-point phonons with their ground state (10 atoms, 432 k-points): 79 s on 16 vCPUs (AMD EPYC).", "pydefect, finite-size charge corrections, 15 runs: 3 to 4 s each on 4 vCPUs (AMD EPYC), summing to 50 s.", "Its runs, timed or not, include those on the perfect crystal, and the semilocal search for the defect's structures."]}}